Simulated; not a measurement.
{"formula": "SiTe", "space_group": "Cmc2_1", "property": "Seebeck coefficient against doping and temperature", "of": {"carriers": "electrons"}, "method": {"name": "Boltzmann equation at a constant relaxation time, on r²SCAN's bands with spin–orbit coupling and without rVV10", "program": "The DFT code and BoltzTraP2 26.3.1", "known_error": "In our tests on 18 doped crystals with gaps under 1 eV in r²SCAN, it missed 76 measured coefficients by 24 μV/K in the median, and nine in ten by under 100."}, "notes": ["BoltzTraP2 interpolated the bands from 634 k-points that symmetry leaves distinct, and misses further points near the edges by about 1 meV.", "The undoped values hang on the gap, and the coefficient above all on the assumption that electrons and holes have the same relaxation time. At 300 K they hold only for a perfect crystal, since a real one's defects can outnumber so few carriers. At 300 K the coefficient can be tens of μV/K off, since the sums count no state over 18 kT from the Fermi level.", "Each mass is that of one parabolic band with as many electrons and the same conductivity or Seebeck coefficient. Those are of the electrons alone, and count the undoped crystal's own among them.", "The values without an axis are for grains of all orientations side by side.", "While one sign of carrier conducts, the coefficient depends on how the relaxation time changes with energy, and not on its length. The second set of values has scattering in proportion to the density of states, which in doped crystals missed measurements by more, nearly always falling short, and sometimes had the wrong sign.", "Doping only moves the Fermi level in the static crystal's bands, which is crude at 10²¹ per cm³. Phonon drag and polarons are left out, and whether the crystal can be so doped or so heated isn't calculated.", "The remaining notes are on the crystal's structure and ground state.", "Without spin–orbit coupling, a narrow gap in r²SCAN+rVV10 of a compound of Sb, Te, Hg or Tl can be too wide as well as too narrow."], "caution": "Some of these results are doubtful; see the notes after them.", "values": {"net_doping_per_cm3": [1e+18, 1e+19, 1e+20, 1e+21], "seebeck_coefficient_microvolt_per_K": {"300 K": [-420, -228, -76, -30], "600 K": [-479, -313, -134, -60], "900 K": [-206, -326, -184, -90]}, "seebeck_coefficient_with_scattering_by_density_of_states_microvolt_per_K": {"300 K": [-363, -177, -49, 12], "600 K": [-449, -262, -93, 19], "900 K": [-352, -298, -126, 10]}, "seebeck_coefficient_by_axis_microvolt_per_K": {"a": {"300 K": [-422, -231, -77, -26], "600 K": [-494, -314, -134, -58], "900 K": [-311, -342, -182, -96]}, "b": {"300 K": [-408, -215, -62, -24], "600 K": [-462, -292, -113, -52], "900 K": [-199, -303, -158, -82]}, "c": {"300 K": [-424, -233, -80, -33], "600 K": [-480, -320, -141, -62], "900 K": [-177, -327, -192, -90]}}, "conductivity_over_relaxation_time_1e18_per_ohm_m_s": {"300 K": [0.11, 1.1, 9.4, 56], "600 K": [0.1, 0.96, 8.8, 55], "900 K": [0.42, 0.97, 8.0, 53]}, "conductivity_over_relaxation_time_by_axis_1e18_per_ohm_m_s": {"a": {"300 K": [0.068, 0.68, 6.1, 34], "600 K": [0.066, 0.62, 5.7, 33], "900 K": [0.24, 0.62, 5.2, 33]}, "b": {"300 K": [0.078, 0.75, 5.5, 21], "600 K": [0.065, 0.6, 4.8, 20], "900 K": [0.23, 0.55, 4.1, 20]}, "c": {"300 K": [0.18, 1.8, 16, 110], "600 K": [0.18, 1.7, 16, 110], "900 K": [0.79, 1.8, 15, 110]}}, "undoped_seebeck_coefficient_microvolt_per_K": {"300 K": -388, "600 K": -222, "900 K": -156}, "undoped_seebeck_coefficient_with_scattering_by_density_of_states_microvolt_per_K": {"300 K": -840, "600 K": -502, "900 K": -352}, "undoped_seebeck_coefficient_by_axis_microvolt_per_K": {"a": {"300 K": -784, "600 K": -406, "900 K": -282}, "b": {"300 K": -487, "600 K": -246, "900 K": -152}, "c": {"300 K": -239, "600 K": -160, "900 K": -121}}, "undoped_conductivity_over_relaxation_time_1e18_per_ohm_m_s": {"300 K": 2.7e-05, "600 K": 0.03, "900 K": 0.39}, "undoped_conductivity_over_relaxation_time_by_axis_1e18_per_ohm_m_s": {"a": {"300 K": 1.4e-05, "600 K": 0.017, "900 K": 0.22}, "b": {"300 K": 1.8e-05, "600 K": 0.018, "900 K": 0.22}, "c": {"300 K": 4.8e-05, "600 K": 0.056, "900 K": 0.74}}, "undoped_carriers_of_each_sign_per_cm3": {"300 K": 170000000000000.0, "600 K": 2.2e+17, "900 K": 3.2e+18}, "fermi_level_above_the_conduction_band_bottom_eV": {"300 K": [-0.06, 0.01, 0.12, 0.47], "600 K": [-0.18, -0.06, 0.1, 0.45], "900 K": [-0.22, -0.13, 0.07, 0.43]}, "conductivity_mass_in_electron_masses": {"300 K": [0.26, 0.26, 0.3, 0.51], "600 K": [0.29, 0.29, 0.32, 0.51], "900 K": [0.32, 0.33, 0.35, 0.53]}, "seebeck_mass_in_electron_masses": {"300 K": [0.56, 0.57, 0.56, 1.0], "600 K": [0.57, 0.57, 0.56, 1.0], "900 K": [0.58, 0.59, 0.6, 1.1]}, "highest_power_factor_over_relaxation_time_1e10_W_per_m_K2_s": {"300 K": 6.7, "600 K": 20, "900 K": 43}, "doping_at_that_power_factor_per_cm3": {"300 K": 3e+19, "600 K": 1e+21, "900 K": 1e+21}, "seebeck_coefficient_at_that_power_factor_microvolt_per_K": {"300 K": -141, "600 K": -60, "900 K": -90}, "with_a_coefficient_of_at_least_100_microvolt_per_K": {"highest_power_factor_over_relaxation_time_1e10_W_per_m_K2_s": {"600 K": 16, "900 K": 33}, "doping_at_that_power_factor_per_cm3": {"600 K": 8e+19, "900 K": 5e+20}, "seebeck_coefficient_at_that_power_factor_microvolt_per_K": {"600 K": -153, "900 K": -100}}, "gap_of_these_bands_eV": 0.6}, "structure": {"cell": {"a": 3.839, "b": 14.692, "c": 4.066}, "sites": [["Si", "4a", 0, 0.0414, 0], ["Te", "4a", 0, 0.3496, 0.3936]], "relaxed_in": "r²SCAN+rVV10", "starting_structure": "a calculated one from the Alexandria database"}, "ground_state": {"method": "r²SCAN+rVV10", "program": "dft", "energy_above_hull_meV_per_atom": 58, "magnetic_order": "none"}, "notes_on_the_results": {"notes": ["The undoped crystal's own electrons and holes change the coefficient by 10 μV/K or more up to 10¹⁸ per cm³ at 600 K and up to 10¹⁹ at 900 K, and the second set's often at heavier doping and lower temperature too. Those values hang on the gap, and on giving electrons and holes the same relaxation time. r²SCAN usually makes a gap too narrow. HSE06 gives these bands a gap of 0.91 eV.", "The bands have a gap of 0.60 eV, against a gap of 0.67 eV without spin–orbit coupling.", "Within 0.3 eV of their bottom, the conduction bands have minima at the zone-boundary point k = (0.5, 0.5, 0) (2 valleys). Here k is in the reciprocal axes of the conventional cell. Valleys with a barrier of under 15 meV between them count as one.", "The highest power factor is sought among the dopings of 10¹⁷ to 10²¹ per cm³ that give the coefficient the carriers' own sign, and leave the Fermi level within 0.5 eV of the gap. At 600 and 900 K it is still rising at one of those limits. At 600 and 900 K its coefficient is under 100 μV/K in size, so the carriers' own conduction of heat would leave a poor thermoelectric."]}, "run_times": {"this_property": ["r²SCAN single point, 2 runs (4 atoms): 3 s (72 k-points) and 5 s (336 k-points) on 4 vCPUs.", "r²SCAN single point with band energies, 2 runs (4 atoms, 216 k-points): 14 s (bands at 51 k-points) and 19 s (bands at 203 k-points) on 4 vCPUs (Intel Xeon).", "r²SCAN+SOC single point with band energies, 4 runs (4 atoms, 189 k-points): from 10 s (bands at 68 k-points) to 20 s (bands at 264 k-points) on 16 vCPUs (AMD EPYC), summing to 59 s.", "BoltzTraP2, band interpolation and Boltzmann transport (4 atoms, 10 bands, 634 irreducible k-points): 33 s on 4 vCPUs (AMD EPYC).", "BoltzTraP2, band interpolation and search for valleys (4 atoms, 10 bands, 634 irreducible k-points): 31 s on 4 vCPUs (AMD EPYC).", "Together these used 23 vCPU-minutes."]}}